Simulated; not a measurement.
{"formula": "LiSrPuCl6", "space_group": "P-31c", "property": "Bader charges", "method": {"name": "r²SCAN+U (U = 1 eV on Pu), with Bader's analysis of the density", "program": "our DFT code", "known_error": "In our tests on over 100 crystals, our DFT code's and VASP's mean charges of an element differed by 0.01 e in the median, and by about 0.3 e at most, in perchlorates, where our DFT code's match a calculation with all the electrons."}, "notes": ["A Bader charge is not an oxidation state: in a salt it's usually smaller, and in an alloy it also counts how the atoms share the space.", "Our own script averages the atoms' charges, and gives any maximum of the density on a bond between two like atoms of a non-metal or metalloid to those atoms.", "The values leave out spin–orbit coupling.", "The remaining notes are on the crystal's structure and ground state.", "With spin–orbit coupling a gap in r²SCAN+U is usually too narrow, so it needn't be nearer the real one than the gap without.", "r²SCAN+U can choose the wrong magnetic order, or give one to a crystal that really has none."], "caution": "The crystal's structure or ground state is in some doubt; see the notes after the results.", "values": {"mean_charges_e": {"Li": 0.92, "Sr": 1.66, "Pu": 2.08, "Cl": -0.78}, "mean_basin_volumes_Å3": {"Li": 3.8, "Sr": 19.4, "Pu": 20.5, "Cl": 34.5}}, "structure": {"cell": {"a": 6.805, "c": 12.642}, "sites": [["Li", "2c", "1/3", "2/3", 0.25], ["Sr", "2b", 0, 0, 0], ["Pu", "2d", "2/3", "1/3", 0.25], ["Cl", "12i", 0.0156, 0.3586, 0.1323]], "relaxed_in": "r²SCAN+U (U = 1 eV on Pu)", "starting_structure": "a calculated one from the Alexandria database"}, "ground_state": {"method": "r²SCAN+U", "program": "our DFT code", "energy_above_hull_meV_per_atom": 36, "magnetic_order": "ferromagnetic", "kind_of_order_is_decided_in_this_method": false}, "notes_on_the_results": {"notes": ["The remaining notes are on the crystal's structure and ground state.", "The ground state's moments on plutonium are the spins alone, without the orbital moments that spin–orbit coupling brings. The real moments on plutonium, and their order, may be quite different, or they may vanish.", "The magnetic order is undecided, since the lowest states are too close to rank with confidence.", "An order of the f orbitals strains the crystal by up to 0.5% and shifts atoms by up to 0.01 Å, which is averaged out in the structure that is given."]}, "run_times": {"this_property": ["Our DFT code, r²SCAN+U single point with Bader charges (18 atoms, 75 k-points, spin-polarised): 85 s on 16 vCPUs (Intel Xeon)."]}}